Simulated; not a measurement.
{"formula": "LaY2Si6", "space_group": "P6/mmm", "property": "relaxed structure and formation energy", "method": {"name": "r²SCAN", "program": "dft", "known_error": "On alloys and other crystals with few anions or none in our tests, it missed measured formation enthalpies by 0.05 eV per atom and volumes by 1.5% on average. Its competing phases and elements may have used any of our builds. Put on one zero, their energies agreed within 0.13 meV per atom in nine of ten, but about one magnetic run in fifty ended in another state."}, "notes": ["A learned potential took the relaxation's first steps, and DFT finished it. No distortion of lower symmetry was looked for, except any that an order of spins or orbitals brings, so the crystal may be unstable against one.", "The hull is built from a list of measured and predicted phases of these elements, in the same method. Most of those were relaxed by a learned potential and then loosely by DFT, which in a few left the potential's cell as it was.", "In our tests the cohesive energies of 22 transition metals missed by 0.4 eV per atom on average, and a compound carries its elements' errors in proportion.", "The states at the Fermi level are averaged over about 0.1 eV.", "The formation energy is relative to double hcp La, hcp Y (ferromagnetic in r²SCAN, unlike the real metal; the moments lower that metal by about 40 meV per Y atom) and diamond Si.", "Our list of phases has no other structure of this formula, so none was compared."], "caution": "Some of these results are doubtful; see the notes after them.", "structure": {"cell": {"a": 7.092, "c": 4.123}, "sites": [["La", "1a", 0, 0, 0], ["Y", "2c", "1/3", "2/3", 0], ["Si", "6k", 0.3371, 0, 0.5]], "relaxed_in": "r²SCAN", "before_relaxation": {"source": "a calculated one from the Alexandria database", "space_group": "P6/mmm", "cell": {"a": 7.151, "c": 4.055}, "sites": [["La", "1a", 0, 0, 0], ["Y", "2c", "1/3", "2/3", 0], ["Si", "6k", 0.3374, 0, 0.5]]}}, "values": {"formation_energy_eV_per_atom": -0.582, "energy_above_hull_meV_per_atom": 82, "cohesive_energy_eV_per_atom": 5.05, "band_gap_eV": 0.0, "states_at_fermi_level_per_eV_per_atom": 0.65, "unenhanced_sommerfeld_coefficient_mJ_per_K2_per_mol_of_atoms": 1.53, "density_g_per_cm3": 4.49, "volume_Å3_per_atom": 19.96, "magnetic_order": "none", "dimensions_of_bonding": 3, "is_polar": false, "nearest_neighbours_Å": {"Si–Si": 2.31, "Y–Si": 3.13, "La–Si": 3.16}, "neighbours": {"La": "12 Si at 3.16 Å", "Y": "12 Si at 3.13 Å", "Si": "3 Si (1 at 2.31 and 2 at 2.39 Å), 4 Y at 3.13 Å and 2 La at 3.16 Å"}, "lowest_mixture_of_other_formulas": [{"formula": "Y3Si5", "space_group": "P-62c", "share_of_atoms": 0.593, "formation_energy_eV_per_atom": -0.725, "structure_is_from": "our own calculations"}, {"formula": "LaSi2", "space_group": "I4_1/amd", "share_of_atoms": 0.333, "formation_energy_eV_per_atom": -0.705, "structure_is_from": "the Materials Project"}, {"formula": "Si", "share_of_atoms": 0.074}], "energy_above_that_mixture_meV_per_atom": 82}, "notes_on_the_results": {"notes": ["In a separate calculation of its elastic constants at 0 K, a strain lowered the structure's energy, so it came out mechanically unstable. These values are for it undistorted.", "No lower state came from starting with parallel spins."]}, "run_times": {"relaxation_and_ground_state": ["The learned potential PET-MAD, first guess at the structure, which DFT may not use (9 atoms): 16 s on 4 vCPUs (AMD EPYC).", "r²SCAN single point, 5 runs (9 atoms): from 6 s (225 k-points, light settings) to 12 s (588 k-points) on 4 vCPUs (AMD EPYC), summing to 50 s.", "r²SCAN relaxation (9 atoms, 243 k-points, 6 steps): 17 s on 4 vCPUs (AMD EPYC).", "r²SCAN relaxation (9 atoms, 588 k-points, 5 steps): 8 s on 16 vCPUs (AMD EPYC).", "r²SCAN single point with band energies (9 atoms, 360 k-points, bands at 134 k-points): 7 s on 16 vCPUs (AMD EPYC).", "Together these used 9.5 vCPU-minutes."]}}